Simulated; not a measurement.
{"formula": "MgGa2HfO6", "space_group": "R3", "property": "spin–orbit splittings at the band edges", "method": {"name": "r²SCAN with spin–orbit coupling", "program": "dft", "known_error": "In our tests on 11 semiconductors with no atom heavier than tellurium, r²SCAN's split-off energies were typically 5% under the measured ones (in Carrier and Wei, arXiv:cond-mat/0403409), while its gaps are usually too narrow, and its spin splittings have had only one test against measurement (Sakano et al., arXiv:1205.3005)."}, "notes": ["The bands, and so the gap, were made self-consistent with spin–orbit coupling, with no atom moved.", "Coordinates of k are in the reciprocal axes of the conventional cell.", "The remaining notes are on the crystal's structure and ground state.", "The gap in r²SCAN is typically 20 to 30% too narrow, by our tests."], "values": {"r²SCAN_gap_without_the_coupling_eV": 4.4, "r²SCAN_gap_with_the_coupling_eV": 4.38, "valence_top_at": "near k = (0, 0, 0.62)", "conduction_bottom_at": "Γ", "valence_spin_splitting_meV": 42, "conduction_spin_splitting_meV": 0, "conduction_spin_splitting_coefficient_α_eV_Å": "under 0.05"}, "structure": {"cell": {"a": 5.135, "c": 13.775}, "sites": [["Mg", "3a", 0, 0, 0], ["Ga", "3a", 0, 0, 0.2137], ["Ga", "3a", 0, 0, 0.7077], ["Hf", "3a", 0, 0, 0.4964], ["O", "9b", 0.0405, 0.3528, 0.7729], ["O", "9b", 0.0441, 0.6869, 0.2725]], "relaxed_in": "r²SCAN", "starting_structure": "a calculated one from the Alexandria database"}, "ground_state": {"method": "r²SCAN", "program": "dft", "energy_above_hull_meV_per_atom": 103, "magnetic_order": "none"}, "notes_on_the_results": {"notes": ["Without the coupling, neither edge is a threefold level that lies clear of the other bands, so no split-off energy is given.", "Spins at the valence edge: the band's two branches lie 42 meV apart, with their spins along [0 0 1]. The edge is a valley away from the k-points at which time reversal makes them meet, so it has no linear coefficient. Of such points the band comes nearest to the edge at Γ, 44 meV lower, near which its branches part by 2αk, with α of 0.16 eV Å along [0 0 1] and next to nothing across it.", "Spins at the conduction edge: the band's two branches lie within 1 meV of each other. Near Γ they have no splitting that is linear in k, or one with a coefficient under 0.05 eV Å. The fit gives about 0.046, which is too small to be resolved here."]}, "run_times": {"this_property": ["r²SCAN+SOC single point with band energies (10 atoms, 98 k-points, with a search for the band edges over many further k-points): 14 s on 16 vCPUs (AMD EPYC)."]}}